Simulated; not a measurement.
{"formula": "ZrTi2Pd4Sb4", "space_group": "Pm", "property": "band gap", "method": {"name": "HSE06, without phonons or spin–orbit coupling", "program": "dft", "known_error": "In our tests HSE06 closed several narrow gaps, of up to 0.3 eV, and an optical one of 0.75 eV. A zero can also be false where the real crystal has a lower symmetry."}, "notes": ["The run keeps the crystal's symmetry, so it could miss a gap that needs orbitals or charges to order."], "caution": "The crystal's structure or ground state is in some doubt; see the notes after the results.", "structure": {"cell": {"a": 6.658, "b": 4.165, "c": 7.917, "beta": 90.47}, "sites": [["Zr", "1a", 0, 0, 0], ["Ti", "1b", 0.0835, 0.5, 0.4005], ["Ti", "1b", 0.5642, 0.5, 0.4959], ["Pd", "1a", 0.3869, 0, 0.2691], ["Pd", "1a", 0.9064, 0, 0.6403], ["Pd", "1b", 0.1589, 0.5, 0.7605], ["Pd", "1b", 0.6924, 0.5, 0.1357], ["Sb", "1a", 0.3123, 0, 0.5968], ["Sb", "1a", 0.7959, 0, 0.3256], ["Sb", "1b", 0.2927, 0.5, 0.0819], ["Sb", "1b", 0.745, 0.5, 0.8073]], "relaxed_in": "r²SCAN", "starting_structure": "a calculated one from the Open Quantum Materials Database"}, "values": {"band_gap_eV": 0.0, "sizes_of_the_largest_moments_within_atomic_spheres_μB": {"Ti": 0.85}}, "ground_state": {"method": "r²SCAN", "program": "dft", "energy_above_hull_meV_per_atom": 85, "band_gap_eV": 0.0, "band_gap_with_spin_orbit_eV": 0.0, "magnetic_order": "antiferromagnetic"}, "notes_on_the_results": {"notes": ["The remaining notes are on the crystal's structure and ground state.", "Only some starts reach its moments, and DFT often gives such a metal moments that the real one lacks, so this one's may not be real."]}, "run_times": {"this_property": ["HSE06 single point with band energies (22 atoms, 36 k-points, bands at 13 k-points, spin-polarised): 4.2 min on 32 vCPUs (AMD EPYC).", "HSE06 single point (22 atoms, 36 k-points, spin-polarised): 2.4 min on 32 vCPUs (AMD EPYC).", "Together these used 3.5 vCPU-hours."]}}